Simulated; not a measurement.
{"series": "Loss of iBu from M(iBu)Cl2 as a radical, in the gas", "what_changes": "the central atom, M", "about": "These values are gathered from the members' own records, and the series may have further members that aren't given here. A pair of members is compared in the methods that have both. The methods disagree on it if two put it in opposite orders, each by more than any stated margin, and it's otherwise too close to tell if one is within that margin. Signs are counted likewise. A percentage is null where the mean size is within the margin. Agreement between methods doesn't show that they're right.", "quantities": [{"quantity": "the reaction's enthalpy at 298 K, in kJ/mol", "methods_and_checks": [{"for": ["Sc(iBu)Cl2", "Y(iBu)Cl2", "La(iBu)Cl2"], "about": "Single points, in Gaussian bases, on PBE0-D3(BJ) structures, with shared vibrational and spin–orbit terms. CCSD(T) is in a triple-zeta basis, with MP2's correction to quadruple zeta. A member may never have been made. The check that follows covers only the members that are marked as within it. On 30 measured transition metals' bond enthalpies (nearly all to F, Cl or methyl, and none of them to Zr or Hf), ωB97M-V is off by a mean of 18 kJ/mol (4.8%), and passes the marks that were set beforehand."}, {"for": ["B(iBu)Cl2", "Al(iBu)Cl2", "Ga(iBu)Cl2", "In(iBu)Cl2", "P(iBu)Cl2", "As(iBu)Cl2", "Sb(iBu)Cl2", "Bi(iBu)Cl2"], "about": "Single points, in Gaussian bases, on PBE0-D3(BJ) structures, with shared vibrational and spin–orbit terms. CCSD(T) is in a triple-zeta basis, with MP2's correction to quadruple zeta. A member may never have been made. The check that follows covers only the members that are marked as within it. On 36 measured main-group bond enthalpies (nearly all to H, halogens or alkyls, and none of them to Ga or In), ωB97M-V is off by a mean of 10 kJ/mol (3.1%), and passes the marks that were set beforehand."}], "members": [{"member": "Sc(iBu)Cl2", "ωB97M-V": 283.4, "PBE0-D3(BJ)": 280.1, "r²SCAN-D4": 274.2, "ωB97M(2)": 291.5, "CCSD(T)": 304.7}, {"member": "Y(iBu)Cl2", "ωB97M-V": 288.9, "PBE0-D3(BJ)": 273.7, "r²SCAN-D4": 266.0, "ωB97M(2)": 280.0, "CCSD(T)": 287.2}, {"member": "La(iBu)Cl2", "ωB97M-V": 288.1, "PBE0-D3(BJ)": 272.0, "r²SCAN-D4": 260.1, "ωB97M(2)": 279.7, "CCSD(T)": 278.4}, {"member": "B(iBu)Cl2", "ωB97M-V": 441.7, "PBE0-D3(BJ)": 419.2, "r²SCAN-D4": 395.9, "ωB97M(2)": 440.1, "CCSD(T)": 430.7}, {"member": "Al(iBu)Cl2", "ωB97M-V": 343.1, "PBE0-D3(BJ)": 319.3, "r²SCAN-D4": 304.9, "ωB97M(2)": 338.8, "CCSD(T)": 334.6}, {"member": "Ga(iBu)Cl2", "ωB97M-V": 304.6, "PBE0-D3(BJ)": 293.6, "r²SCAN-D4": 278.8, "ωB97M(2)": 311.6, "CCSD(T)": 312.5}, {"member": "In(iBu)Cl2", "ωB97M-V": 259.5, "PBE0-D3(BJ)": 245.1, "r²SCAN-D4": 229.3, "ωB97M(2)": 262.9, "CCSD(T)": 260.3}, {"member": "P(iBu)Cl2", "note": "It's within the check.", "ωB97M-V": 292.3, "PBE0-D3(BJ)": 278.0, "r²SCAN-D4": 258.8, "ωB97M(2)": 296.8, "CCSD(T)": 288.9}, {"member": "As(iBu)Cl2", "note": "It's within the check.", "ωB97M-V": 256.7, "PBE0-D3(BJ)": 250.5, "r²SCAN-D4": 233.5, "ωB97M(2)": 267.1, "CCSD(T)": 261.9}, {"member": "Sb(iBu)Cl2", "note": "It's within the check.", "ωB97M-V": 239.1, "PBE0-D3(BJ)": 233.6, "r²SCAN-D4": 217.1, "ωB97M(2)": 248.7, "CCSD(T)": 244.9}, {"member": "Bi(iBu)Cl2", "ωB97M-V": 203.1, "PBE0-D3(BJ)": 200.4, "r²SCAN-D4": 185.0, "ωB97M(2)": 213.0, "CCSD(T)": 211.7}], "agreement": {"margin": 4.0, "all methods": {"on_each_member's_sign": {"agree": 11, "disagree": 0}, "on_each_pair's_order": {"agree": 48, "disagree": 4, "too_close_to_tell": 3}}, "PBE0-D3(BJ) against ωB97M-V": {"on_each_member's_sign": {"agree": 11, "disagree": 0}, "on_each_pair's_order": {"agree": 49, "disagree": 2, "too_close_to_tell": 4}, "mean_difference": -12.3, "mean_absolute_difference_as_percent_of_the_mean_size": 4.2, "mean_absolute_difference_in_changes_between_members_as_percent_of_their_mean_size": 12.9}, "r²SCAN-D4 against ωB97M-V": {"on_each_member's_sign": {"agree": 11, "disagree": 0}, "on_each_pair's_order": {"agree": 48, "disagree": 3, "too_close_to_tell": 4}, "mean_difference": -27.0, "mean_absolute_difference_as_percent_of_the_mean_size": 9.3, "mean_absolute_difference_in_changes_between_members_as_percent_of_their_mean_size": 17.4}, "ωB97M(2) against ωB97M-V": {"on_each_member's_sign": {"agree": 11, "disagree": 0}, "on_each_pair's_order": {"agree": 50, "disagree": 2, "too_close_to_tell": 3}, "mean_difference": 2.7, "mean_absolute_difference_as_percent_of_the_mean_size": 2.4, "mean_absolute_difference_in_changes_between_members_as_percent_of_their_mean_size": 12.9}, "CCSD(T) against ωB97M-V": {"on_each_member's_sign": {"agree": 11, "disagree": 0}, "on_each_pair's_order": {"agree": 49, "disagree": 3, "too_close_to_tell": 3}, "mean_difference": 1.39, "mean_absolute_difference_as_percent_of_the_mean_size": 2.6, "mean_absolute_difference_in_changes_between_members_as_percent_of_their_mean_size": 17.0}}}, {"quantity": "the length of the bond that breaks, in Å", "methods_and_checks": ["Relaxed in PBE0-D3(BJ), in the DFT code. On 33 measured gas-phase bond lengths, PBE0-D3(BJ) is off by a mean of 0.009 Å (0.5%), and passes the marks that were set beforehand."], "members": [{"member": "Sc(iBu)Cl2", "PBE0-D3(BJ)": 2.124}, {"member": "Y(iBu)Cl2", "PBE0-D3(BJ)": 2.286}, {"member": "La(iBu)Cl2", "PBE0-D3(BJ)": 2.412}, {"member": "B(iBu)Cl2", "PBE0-D3(BJ)": 1.555}, {"member": "Al(iBu)Cl2", "PBE0-D3(BJ)": 1.938}, {"member": "Ga(iBu)Cl2", "PBE0-D3(BJ)": 1.948}, {"member": "In(iBu)Cl2", "PBE0-D3(BJ)": 2.149}, {"member": "P(iBu)Cl2", "PBE0-D3(BJ)": 1.837}, {"member": "As(iBu)Cl2", "PBE0-D3(BJ)": 1.962}, {"member": "Sb(iBu)Cl2", "PBE0-D3(BJ)": 2.152}, {"member": "Bi(iBu)Cl2", "PBE0-D3(BJ)": 2.245}]}]}